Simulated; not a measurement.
{"formula": "AgRu2(P2O7)2", "space_group": "P-1", "property": "a calculation that gave no result", "of": {"calculation": "a calculation of masses in HSE06", "settings": {"carriers": "both"}}, "method": {"name": "a calculation of masses in HSE06, for the crystal as relaxed in r²SCAN", "program": "dft"}, "notes": ["The remaining notes are on the crystal's structure and ground state.", "Without a U, r²SCAN can turn an insulating oxide or halide with moments into a metal.", "r²SCAN can give a metal moments that are too large, or that the real one lacks, and can choose the wrong order."], "caution": "The crystal's structure or ground state is in some doubt; see the notes after the results.", "structure": {"cell": {"a": 4.803, "b": 6.995, "c": 8.002, "alpha": 91.08, "beta": 92.59, "gamma": 105.76}, "sites": [["Ag", "1a", 0, 0, 0], ["Ru", "1b", 0, 0, 0.5], ["Ru", "1e", 0.5, 0.5, 0], ["P", "2i", 0.0216, 0.6267, 0.7547], ["P", "2i", 0.3821, 0.7643, 0.3016], ["O", "2i", 0.1343, 0.3265, 0.0913], ["O", "2i", 0.1183, 0.8035, 0.6475], ["O", "2i", 0.184, 0.9024, 0.3047], ["O", "2i", 0.2038, 0.5453, 0.3524], ["O", "2i", 0.2787, 0.5482, 0.801], ["O", "2i", 0.3722, 0.1904, 0.5652], ["O", "2i", 0.4707, 0.7526, 0.1212]], "relaxed_in": "r²SCAN", "starting_structure": "a calculated one from the Open Quantum Materials Database"}, "ground_state": {"method": "r²SCAN", "program": "dft", "energy_above_hull_meV_per_atom": 0, "magnetic_order": "ferromagnetic"}, "notes_on_the_results": {"notes": ["It was stopped before it finished.", "The remaining notes are on the crystal's structure and ground state.", "The ground state leaves out spin–orbit coupling, which is strong on Ru, and can change or remove the moments, and with them the order and any gap."]}, "run_times": {"this_calculation": ["HSE06 single point with band energies, 307 runs (21 atoms, 72 k-points, spin-polarised): from 16 min (bands at 7 k-points) to 40 min (bands at 8 k-points) on 32 vCPUs, summing to 134 h."]}}